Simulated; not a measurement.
{"formula": "V3Mn2Ga2", "space_group": "R-3m", "property": "electric field gradients and quadrupole couplings", "method": {"name": "r²SCAN", "program": "dft", "known_error": "In our tests on 74 crystals, none a known magnet or with a U, 83 quadrupole couplings lay typically 10% from the measured ones, but small ones can be far off, and in four salts with nearly degenerate d orbitals Fe's Mössbauer splittings were mostly 1.6 to 3 times too large."}, "notes": ["The gradients are for atoms at rest. Vzz is the tensor's principal value of largest size. A coupling is the size of eQVzz/h, for the isotope's tabulated quadrupole moment Q (Stone, IAEA, INDC(NDS)-0833, 2021). A site's number counts its element's sites in the structure's order.", "The gradients are those of the magnetic state, whose order, uneven filling of the orbitals or slight distortion can give a site a gradient or an asymmetry that the structure's symmetry forbids. Where it makes a site's atoms differ, the largest is given. An NQR line leaves out the hyperfine field of that order, which would split it.", "The remaining notes are on the crystal's structure and ground state.", "r²SCAN can give a metal moments that are too large, or that the real one lacks, and can choose the wrong order.", "r²SCAN's large moments on V made several metals' volumes over 5% too large in our tests."], "caution": "Some of these results are doubtful; see the notes after them.", "values": {"sites": {"V1": {"Vzz_1e21_V_per_m2": 0.28, "asymmetry": 0.0, "isotope": "51V", "quadrupole_coupling_size_MHz": 0.357, "highest_NQR_line_MHz": 0.077}, "V2": {"Vzz_1e21_V_per_m2": -0.56, "asymmetry": 0.0, "isotope": "51V", "quadrupole_coupling_size_MHz": 0.705, "highest_NQR_line_MHz": 0.151}, "Mn": {"Vzz_1e21_V_per_m2": -2.02, "asymmetry": 0.0, "isotope": "55Mn", "quadrupole_coupling_size_MHz": 16.1, "highest_NQR_line_MHz": 4.84}, "Ga": {"Vzz_1e21_V_per_m2": 3.73, "asymmetry": 0.0, "Vzz_axis": "along c (along its bonds to Ga and Mn)", "isotope": "69Ga", "quadrupole_coupling_size_MHz": 15.4, "highest_NQR_line_MHz": 7.71}}}, "structure": {"cell": {"a": 4.249, "c": 18.186}, "sites": [["V", "3a", 0, 0, 0], ["V", "6c", 0, 0, 0.1476], ["Mn", "6c", 0, 0, 0.2846], ["Ga", "6c", 0, 0, 0.4266]], "relaxed_in": "r²SCAN", "starting_structure": "a calculated one from the Alexandria database"}, "ground_state": {"method": "r²SCAN", "program": "dft", "energy_above_hull_meV_per_atom": 32, "magnetic_order": "antiferromagnetic"}, "notes_on_the_results": {"notes": ["By Löwdin's projections, Ga's p orbital along the axis of Vzz holds 0.88 electrons, and the two across it 0.99 each on average. These counts move charge from anions to cations, so they compare only between sites with like neighbours, and to about 0.03 electron. In our tests an imbalance of under 0.2 electron followed the gradient poorly.", "At V1, V2 and Mn, a coarser mesh of k-points may change the gradient by up to a quarter, or by 0.04 × 10²¹ V/m² where it is small."]}, "run_times": {"this_property": ["r²SCAN single point with electric field gradients, 2 runs (14 atoms, spin-polarised): 26 s (578 k-points) and 35 s (1,024 k-points) on 16 vCPUs (AMD EPYC).", "r²SCAN single point (14 atoms, 578 k-points, spin-polarised): 40 s on 16 vCPUs (Intel Xeon).", "Together these used 27 vCPU-minutes."]}}